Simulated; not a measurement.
{"formula": "Sc2MoGa5", "space_group": "I4mm", "property": "plasma frequency and Fermi velocity", "method": {"name": "r²SCAN", "program": "The DFT code and BoltzTraP2 26.3.1", "known_error": "In our tests on 28 metals, its plasma frequencies missed the measured ones by 13% in the median and were mostly too high, most of all in the magnets Fe and FeSn, at 1.7 and 2.6 times the measured."}, "notes": ["BoltzTraP2 interpolated the bands from 405 irreducible k-points. The sums over the Fermi surface are at 300 K, without spin–orbit coupling. The plasma frequency is Drude's, unscreened. All electrons are taken to have one mean free path λ, which isn't calculated. Correlations that make electrons heavier are left out."], "structure": {"cell": {"a": 6.186, "c": 6.944}, "sites": [["Sc", "4b", 0, 0.5, 0], ["Mo", "2a", 0, 0, 0.0912], ["Ga", "2a", 0, 0, 0.4636], ["Ga", "8c", 0.2099, 0.2099, 0.7544]], "relaxed_in": "r²SCAN", "starting_structure": "a calculated one from the Alexandria database"}, "values": {"plasma_frequency_eV": 3.07, "rms_fermi_velocity_1e5_m_per_s": 3.66, "resistivity_times_mean_free_path_1e-16_ohm_m2": 21.3, "lowest_plasma_frequency_eV": 2.92, "highest_plasma_frequency_eV": 3.15, "resistivity_times_mean_free_path_along_best_axis_1e-16_ohm_m2": 20.4, "resistivity_times_mean_free_path_along_worst_axis_1e-16_ohm_m2": 23.2}, "ground_state": {"method": "r²SCAN", "program": "dft", "energy_above_hull_meV_per_atom": 88, "magnetic_order": "none"}, "notes_on_the_results": {"notes": ["The plasma frequency is 3.15 eV in the ab plane and 2.92 along c, with a root mean square of 3.07. On their own k-mesh, these sums have 0.45 states per eV and atom at the Fermi level.", "The resistivity times λ is 20.4 × 10⁻¹⁶ Ω m² in the ab plane and 23.2 along c, with a harmonic mean of 21.3."]}, "run_times": {"this_property": ["r²SCAN single point with band energies, 2 runs (8 atoms, 7×7×7 k-mesh): 18 s (bands at 150 k-points) and 28 s (bands at 66 k-points) on 4 vCPUs (Intel Xeon).", "r²SCAN single point with band energies, 3 runs (8 atoms, 7×7×7 k-mesh): from 19 s to 22 s (both of those: bands at 320 k-points) on 16 vCPUs (Intel Xeon), summing to 61 s.", "BoltzTraP2, band interpolation and Boltzmann transport, 3 runs (8 atoms, 5 bands): from 4 s (405 irreducible k-points) to 6 s (150 irreducible k-points) on 4 vCPUs (AMD EPYC), summing to 15 s.", "Together these used 20 vCPU-minutes."]}}